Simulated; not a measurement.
{"formula": "K4CeAc3O8", "space_group": "R-3m", "property": "Bader charges", "method": {"name": "r²SCAN+U (U = 1 eV on Ce), with Bader's analysis of the density", "program": "our DFT code", "known_error": "In our tests on over 100 crystals, our DFT code's and VASP's mean charges of an element differed by 0.01 e in the median, and by about 0.3 e at most, in perchlorates, where our DFT code's match a calculation with all the electrons."}, "notes": ["A Bader charge is not an oxidation state: in a salt it's usually smaller, and in an alloy it also counts how the atoms share the space.", "Our own script averages the atoms' charges, and gives any maximum of the density on a bond between two like atoms of a non-metal or metalloid to those atoms.", "The values leave out spin–orbit coupling.", "The remaining notes are on the crystal's structure and ground state.", "In our tests on UO₂, CeO₂ and CeF₃, the gap in r²SCAN+U was about 1 to 3 eV too narrow (against the measured gaps in Chen and Kaltsoyannis, J. Phys. Chem. C 126, 11426, 2022; Lukens et al., Chemical Science, 2023; and Itoh et al., Journal of Luminescence, 2009).", "r²SCAN+U can choose the wrong magnetic order, or give one to a crystal that really has none."], "caution": "The crystal's structure or ground state is in some doubt; see the notes after the results.", "values": {"mean_charges_e": {"K": 0.81, "Ce": 2.04, "Ac": 2.16, "O": -1.47}, "mean_basin_volumes_Å3": {"K": 20.5, "Ce": 19.2, "Ac": 22.7, "O": 18.1}}, "structure": {"cell": {"a": 7.613, "c": 18.759}, "sites": [["K", "3a", 0, 0, 0], ["K", "9e", 0.5, 0, 0], ["Ce", "3b", 0, 0, 0.5], ["Ac", "9d", 0.5, 0, 0.5], ["O", "6c", 0, 0, 0.2328], ["O", "18h", 0.1619, 0.8381, 0.5651]], "relaxed_in": "r²SCAN+U (U = 1 eV on Ce)", "starting_structure": "a calculated one from the Alexandria database"}, "ground_state": {"method": "r²SCAN+U", "program": "our DFT code", "energy_above_hull_meV_per_atom": 7, "magnetic_order": "ferromagnetic", "kind_of_order_is_decided_in_this_method": false}, "notes_on_the_results": {"notes": ["The remaining notes are on the crystal's structure and ground state.", "The magnetic order is undecided, since the lowest states are too close to rank with confidence. The spins lie 7.6 Å or more apart and hardly couple, so they would be paramagnetic at all but the lowest temperatures."]}, "run_times": {"this_property": ["Our DFT code, r²SCAN+U single point with Bader charges (16 atoms, 128 k-points, spin-polarised): 23 s on 16 vCPUs (Intel Xeon)."]}}